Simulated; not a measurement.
{"formula": "Rb2LiInP2", "space_group": "Ibam", "property": "Bader charges", "method": {"name": "r²SCAN+rVV10, with Bader's analysis of the density", "program": "our DFT code", "known_error": "In our tests on over 100 crystals, our DFT code's and VASP's mean charges of an element differed by 0.01 e in the median, and by about 0.3 e at most, in perchlorates, where our DFT code's match a calculation with all the electrons."}, "notes": ["A Bader charge is not an oxidation state: in a salt it's usually smaller, and in an alloy it also counts how the atoms share the space.", "Our own script averages the atoms' charges, and gives any maximum of the density on a bond between two like atoms of a non-metal or metalloid to those atoms.", "The remaining notes are on the crystal's structure and ground state.", "The gap in r²SCAN+rVV10 is typically 20 to 30% too narrow, by our tests."], "values": {"mean_charges_e": {"Rb": 0.73, "Li": 0.88, "In": 0.77, "P": -1.56}, "mean_basin_volumes_Å3": {"Rb": 29.1, "Li": 4.0, "In": 19.9, "P": 38.8}}, "structure": {"cell": {"a": 6.359, "b": 15.534, "c": 6.466}, "sites": [["Rb", "8j", 0.2317, 0.176, 0], ["Li", "4a", 0, 0, 0.25], ["In", "4b", 0.5, 0, 0.25], ["P", "8j", 0.237, 0.409, 0]], "relaxed_in": "r²SCAN+rVV10", "starting_structure": "a calculated one, made by putting other elements into a structure from the Materials Project or the Crystallography Open Database and relaxing it with the learned potential PET-OMat"}, "ground_state": {"method": "r²SCAN+rVV10", "program": "our DFT code", "energy_above_hull_meV_per_atom": 0, "magnetic_order": "none"}, "run_times": {"this_property": ["Our DFT code, r²SCAN+rVV10 single point with Bader charges (12 atoms, 120 k-points): 39 s on 4 vCPUs (Intel Xeon)."]}}